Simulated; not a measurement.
{"formula": "CaP", "space_group": "P-62m", "property": "phonon spectrum", "method": {"name": "harmonic phonons by finite displacements in r²SCAN", "program": "The DFT code for the forces and phonopy 4.13 for the interpolation, with our own scripts for the force constants and sums", "known_error": "In our tests of r²SCAN on insulators without moments, the highest optical frequency at Γ, without any longitudinal shift, was typically 1.3% from the measured one (91 crystals) and the entropy at 298 K 1.2% (62), with nine in ten within about 6 and 4%, but one soft polar mode was 30% too low."}, "notes": ["The force constants are from frozen waves at 4 distinct wavevectors, on a superlattice that is at least 11 Å across.", "The LO–TO splitting is from Born charges and ε∞ found by perturbation theory with r²SCAN.", "The sums over the modes are given whether or not the crystal survives to each temperature, and leave out anharmonicity and thermal expansion.", "An instability between the calculated wavevectors could be missed, as could a weak one to a uniform strain.", "The Debye temperature is that of a Debye spectrum with the same mean frequency, and can lie far from the usual one, which rests on the sound waves.", "The dispersion's lines are in the reciprocal axes of the conventional cell, and run from Γ up to the wave that doubles the primitive cell. A point with * is interpolated, which is least sure for the lowest branches, and can make a real mode imaginary. At ζ = 0 the longitudinal modes have their shift for that direction."], "structure": {"cell": {"a": 7.638, "c": 5.724}, "sites": [["Ca", "3f", 0.3083, 0, 0], ["Ca", "3g", 0.6428, 0, 0.5], ["P", "2e", 0, 0, 0.3042], ["P", "4h", "1/3", "2/3", 0.2007]], "relaxed_in": "r²SCAN", "starting_structure": "a calculated one from the Materials Project"}, "values": {"has_imaginary_modes": false, "highest_frequency_cm-1": 441, "optical_frequencies_at_gamma_cm-1": [148, 153, 159, 161, 161, 164, 164, 164, 166, 166, 169, 169, 185, 185, 188, 188, 210, 220, 220, 233, 233, 242, 244, 244, 244, 244, 260, 260, 269, 269, 381, 384, 437], "frequencies_at_zone_boundary_cm-1": {"M": [90, 93, 94, 95, 111, 133, 147, 149, 164, 166, 175, 177, 180, 181, 181, 185, 187, 188, 190, 192, 200, 205, 207, 223, 236, 243, 246, 258, 263, 265, 269, 306, 311, 383, 383, 437], "A": [101, 101, 119, 119, 147, 147, 148, 152, 152, 162, 164, 167, 167, 167, 167, 183, 195, 208, 209, 233, 233, 236, 236, 246, 250, 250, 251, 255, 255, 266, 266, 267, 267, 387, 394, 441], "L": [107, 117, 118, 123, 124, 128, 133, 136, 140, 146, 147, 150, 184, 190, 194, 199, 200, 204, 216, 221, 228, 238, 243, 248, 250, 251, 253, 256, 261, 262, 266, 267, 269, 388, 390, 441]}, "dispersion_cm-1": {"(ζ, 0, 0)": {"ζ = 0": [0, 0, 0, 148, 153, 159, 161, 161, 164, 164, 164, 166, 166, 169, 170, 185, 185, 187, 190, 210, 220, 220, 233, 233, 242, 243, 244, 244, 245, 260, 266, 269, 332, 381, 384, 437], "ζ = 1/4*": [47, 47, 80, 128, 135, 139, 141, 162, 162, 166, 173, 173, 174, 175, 179, 183, 188, 188, 191, 204, 211, 211, 215, 233, 237, 239, 241, 253, 261, 267, 268, 281, 326, 382, 384, 437], "ζ = 1/2": [90, 93, 94, 95, 111, 133, 147, 149, 164, 166, 175, 177, 180, 181, 181, 185, 187, 188, 190, 192, 200, 205, 207, 223, 236, 243, 246, 258, 263, 265, 269, 306, 311, 383, 383, 437]}, "(ζ, ζ, 0)": {"ζ = 0": [0, 0, 0, 148, 153, 159, 161, 161, 164, 164, 164, 166, 166, 169, 170, 185, 185, 187, 190, 210, 220, 220, 233, 233, 242, 243, 244, 244, 245, 260, 266, 269, 332, 381, 384, 437], "ζ = 1/3*": [91, 93, 93, 103, 104, 104, 166, 169, 169, 176, 176, 176, 181, 181, 182, 186, 186, 187, 192, 192, 197, 197, 201, 204, 231, 231, 241, 265, 265, 270, 298, 298, 302, 383, 383, 437], "ζ = 1/2": [90, 93, 94, 95, 111, 133, 147, 149, 164, 166, 175, 177, 180, 181, 181, 185, 187, 188, 190, 192, 200, 205, 207, 223, 236, 243, 246, 258, 263, 265, 269, 306, 311, 383, 383, 437]}, "(0, 0, ζ)": {"ζ = 0": [0, 0, 0, 148, 153, 159, 161, 161, 164, 164, 164, 166, 166, 169, 169, 185, 185, 187, 187, 220, 220, 233, 233, 241, 243, 244, 244, 244, 260, 260, 265, 269, 269, 381, 384, 437], "ζ = 1/4*": [59, 59, 96, 145, 150, 150, 154, 154, 157, 157, 162, 168, 168, 169, 169, 177, 184, 217, 217, 225, 230, 232, 232, 237, 237, 237, 254, 254, 260, 260, 263, 269, 269, 384, 389, 439], "ζ = 1/2": [101, 101, 119, 119, 147, 147, 148, 152, 152, 162, 164, 167, 167, 167, 167, 183, 195, 208, 209, 233, 233, 236, 236, 246, 250, 250, 251, 255, 255, 266, 266, 267, 267, 387, 394, 441]}}, "density_of_states": {"bin_width_cm-1": 25, "percent_of_modes": [0, 0, 1, 3, 7, 11, 13, 12, 12, 13, 15, 3, 1, 0, 0, 6, 0, 3]}, "mean_frequency_cm-1": 211, "mean_frequency_by_element_cm-1": {"Ca": 185, "P": 237}, "debye_temperature_of_the_mean_frequency_K": 405, "widest_gap_cm-1": 49, "branch_groups": [{"branches": 33, "range_cm-1": [0, 332], "kinetic_energy_percent": {"Ca": 54, "P": 46}}, {"branches": 2, "range_cm-1": [381, 394], "kinetic_energy_percent": {"P": 98}}, {"branches": 1, "range_cm-1": [437, 441], "kinetic_energy_percent": {"P": 98}}], "zero_point_energy_meV_per_atom": 39.2, "vibrational_free_energy_meV_per_atom": {"50 K": 39, "100 K": 37, "200 K": 23, "298 K": 0, "600 K": -115, "1000 K": -326}, "vibrational_entropy_J_per_K_mol_atoms": {"50 K": 1.4, "100 K": 7.1, "200 K": 18.8, "298 K": 27.5, "600 K": 44.1, "1000 K": 56.6}, "isochoric_heat_capacity_J_per_K_mol_atoms": {"50 K": 4.0, "100 K": 12.8, "200 K": 20.4, "298 K": 22.7, "600 K": 24.3, "1000 K": 24.7}, "isochoric_specific_heat_at_298_K_J_per_g_K": 0.639, "mean_on_site_force_constant_N_per_m": {"Ca": 88, "P": 118}, "rms_displacement_along_one_axis_at_298_K_Å": {"Ca": 0.091, "P": 0.089}, "rms_displacement_along_one_axis_at_0_K_Å": {"Ca": 0.051, "P": 0.052}, "rms_displacement_by_axis_at_298_K_Å": {"Ca": {"c": 0.091, "perpendicular to c": 0.09}, "P": {"c": 0.085, "perpendicular to c": 0.091}}}, "ground_state": {"method": "r²SCAN", "program": "dft", "energy_above_hull_meV_per_atom": 0, "magnetic_order": "none"}, "notes_on_the_results": {"notes": ["The optical frequencies at Γ are without the shift of the longitudinal modes, which takes none above the highest.", "The zone's boundary is listed only where a wave doubles the cell. The softest mode there has 53% of its kinetic energy on Ca and 47% on P, and moves the atoms mostly along c.", "The remaining notes are on the crystal's structure and ground state.", "At its size, the gap in r²SCAN is typically 20 to 40% too narrow, by our tests, and can be under half the real one."]}, "run_times": {"this_property": ["r²SCAN single point (12 atoms, 288 k-points): 31 s on 4 vCPUs (AMD EPYC).", "r²SCAN single point, 33 runs: from 32 s (12 atoms, 288 k-points) to 77 s (24 atoms, 144 k-points) on 16 vCPUs (AMD EPYC), summing to 27 min.", "r²SCAN DFPT permittivity and Born charges with their ground state (12 atoms, 96 k-points, 288-point k-mesh for the density and further k-points of its own for the field's response): 65 s on 16 vCPUs (AMD EPYC).", "phonopy, phonon spectrum and thermal properties from given force constants (12 atoms): 2 s on 4 vCPUs (AMD EPYC).", "phonopy, phonon density of states from given force constants (12 atoms): 2 s on 4 vCPUs (AMD EPYC).", "phonopy, phonon dispersion from given force constants (12 atoms): 2 s on 4 vCPUs (AMD EPYC).", "Together these used 7.4 vCPU-hours."]}}